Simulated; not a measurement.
{"formula": "Tl2Cu(SeO4)2·6H2O", "space_group": "P2_1/c", "property": "surface energy and band edges", "of": {"face": "(0 1 1)", "terminations": ["Tl, with 2 O at 0.66 Å, OH (out of OH2) at 0.98 Å, OH at 1.21 Å, TlSeO (out of TlSeO2) at 1.81 Å and TlSeO2 at 2.24 Å beneath it as cut", "O (out of TlSeO2), with H (out of OH2) at 0.94 Å, H at 1.47 Å, SeO at 1.63 Å and O2H at 2.11 Å beneath it as cut"]}, "method": {"name": "r²SCAN on a slab", "program": "dft"}, "notes": ["The cut isn't flat, but goes round some atoms.", "The cut breaks 9.3 Tl–O (2.86 to 3.28 Å) and 1.0 Cu–O (2.37 Å) bonds per nm², besides 6.2 H···O (1.68 to 1.75 Å) hydrogen bonds, for the two new faces together.", "The slab's two sides differ, so its energy and stress are their means, and any pair of numbers is in the order of the terminations.", "The slab is bare and stoichiometric. A learned potential (PET-OMat) chose its cut and starting positions, from which r²SCAN relaxed it, with its middle held.", "The values leave out spin–orbit coupling.", "The remaining notes are on the crystal's structure and ground state.", "r²SCAN can choose the wrong magnetic order, or give one to a crystal that really has none."], "caution": "Some of these results are doubtful; see the notes after them.", "values": {"mean_surface_energy_J_per_m2": null, "ionisation_energy_eV": null, "electron_affinity_eV": null}, "structure": {"cell": {"a": 6.3, "b": 12.478, "c": 9.357, "beta": 104.55}, "sites": [["Tl", "4e", 0.3458, 0.1502, 0.6272], ["Cu", "2a", 0, 0, 0], ["H", "4e", 0.0105, 0.1905, 0.8328], ["H", "4e", 0.0707, 0.6011, 0.785], ["H", "4e", 0.0873, 0.1211, 0.2305], ["H", "4e", 0.3137, 0.636, 0.5332], ["H", "4e", 0.3101, 0.0861, 0.1922], ["H", "4e", 0.3257, 0.5559, 0.4046], ["Se", "4e", 0.2719, 0.6364, 0.1067], ["O", "4e", 0.031, 0.6706, 0.1332], ["O", "4e", 0.0388, 0.1166, 0.8076], ["O", "4e", 0.1564, 0.1071, 0.1489], ["O", "4e", 0.2424, 0.5657, 0.955], ["O", "4e", 0.2837, 0.5613, 0.4993], ["O", "4e", 0.4078, 0.5614, 0.2462], ["O", "4e", 0.4179, 0.7451, 0.0994]], "relaxed_in": "r²SCAN", "starting_structure": "a calculated one from the Materials Project", "slab": {"atoms": 186, "thickness_A": 22.0, "surface_cell": {"a": 6.3, "b": 15.6, "gamma": 98.7}}}, "ground_state": {"method": "r²SCAN", "program": "dft", "energy_above_hull_meV_per_atom": 0, "magnetic_order": "ferromagnetic", "kind_of_order_is_decided_in_this_method": false}, "notes_on_the_results": {"notes": ["More than 3.5 Å below the face, neighbouring atoms move 0.5 Å against each other as the slab relaxes, so it may no longer be a piece of this crystal. So its figures are unreliable, and none is given as a value.", "The remaining notes are on the crystal's structure and ground state.", "The magnetic order is undecided, since the lowest states are too close to rank with confidence.", "Without a U, the gap in r²SCAN of a compound with moments on an open d shell can be several times too narrow."], "on_the_method": {"known_error": "None applies, since it gives no value."}}, "run_times": {"this_property": ["The learned potential PET-OMat, first guess at the structure, which DFT may not use (62 atoms): 13 s on 4 vCPUs (AMD EPYC).", "The learned potential PET-OMat, screening and relaxations of candidate slabs, 5 runs: from 10 s (at most 96 atoms) to 28 min (at most 200 atoms, 13 faces) on 16 vCPUs, summing to 41 min.", "r²SCAN relaxation in a fixed cell, 8 runs (spin-polarised, cell with vacuum): from 1.7 min (62 atoms, 6 k-points, 6 steps) to 17 min (186 atoms, 8 k-points, 14 steps) on 16 vCPUs (Intel Xeon), summing to 50 min.", "r²SCAN single point, 15 runs (spin-polarised): from 34 s (62 atoms, 32 k-points) to 7.0 min (186 atoms, 10 k-points, cell with vacuum) on 16 vCPUs (Intel Xeon), summing to 38 min.", "r²SCAN single point with band energies, 5 runs (spin-polarised): from 29 s (62 atoms, 12 k-points, bands at 1 k-point) to 18 min (186 atoms, 10 k-points, bands at 17 k-points, cell with vacuum) on 16 vCPUs (Intel Xeon), summing to 44 min.", "HSE06 single point (62 atoms, 12 k-points, spin-polarised): 1.8 min on 32 vCPUs (Intel Xeon).", "HSE06 single point, 2 runs (spin-polarised, cell with vacuum): 2.2 min (62 atoms, 4 k-points) and 5.3 min (124 atoms, 2 k-points) on 16 vCPUs (Intel Xeon).", "Together these used 49 vCPU-hours.", "These runs were for 4 cuts of its faces together."]}}